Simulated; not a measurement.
{"formula": "C14H20N2NiO8S2", "space_group": "P-1", "property": "magnetic ground state among collinear orders", "method": {"name": "r²SCAN+rVV10", "program": "dft", "known_error": "On insulators without a U in our tests, it told rightly whether a magnet has a net moment or is an antiferromagnet in 124 of 135, missed measured ordered moments by 0.4 μB on average, and gave an order to 9 of 22 that really have none. Its competing phases and elements may have used any of our builds. Put on one zero, their energies agreed within 0.13 meV per atom in nine of ten, but about one magnetic run in fifty ended in another state."}, "notes": ["The moments are spins alone, and a site's is that within a sphere whose radius is about 0.4 of its atom's shortest bond.", "Without a U, the gap in r²SCAN+rVV10 of a compound with moments on an open d shell can be several times too narrow."], "caution": "Some of these results are doubtful; see the notes after them.", "structure": {"cell": {"a": 6.234, "b": 6.768, "c": 11.776, "alpha": 93.06, "beta": 103.23, "gamma": 115.95}, "sites": [["N", "2i", 0.2147, 0.1223, 0.1709], ["H", "2i", 0.0865, 0.9768, 0.7613], ["H", "2i", 0.0764, 0.6861, 0.9123], ["H", "2i", 0.1204, 0.342, 0.8946], ["H", "2i", 0.162, 0.1336, 0.4481], ["H", "2i", 0.183, 0.643, 0.6767], ["H", "2i", 0.2815, 0.7932, 0.0349], ["H", "2i", 0.3457, 0.2888, 0.9071], ["H", "2i", 0.3909, 0.0878, 0.6235], ["H", "2i", 0.4223, 0.3618, 0.634], ["H", "2i", 0.4612, 0.7645, 0.8794], ["Ni", "1a", 0, 0, 0], ["C", "2i", 0.1149, 0.0972, 0.2619], ["C", "2i", 0.255, 0.1587, 0.3792], ["C", "2i", 0.3188, 0.6794, 0.2273], ["C", "2i", 0.3822, 0.7174, 0.6903], ["C", "2i", 0.4754, 0.7353, 0.3563], ["C", "2i", 0.463, 0.217, 0.1957], ["C", "2i", 0.4862, 0.749, 0.5949], ["O", "2i", 0.0861, 0.5725, 0.2035], ["O", "2i", 0.1906, 0.8292, 0.9647], ["O", "2i", 0.2258, 0.2923, 0.9472], ["O", "2i", 0.4419, 0.7501, 0.1544], ["S", "2i", 0.2788, 0.6715, 0.454]], "relaxed_in": "r²SCAN+rVV10", "starting_structure": "a measured one from the Crystallography Open Database"}, "values": {"magnetic_order": "ferromagnetic", "kind_of_order_is_decided_in_this_method": false, "net_moment_μB_per_formula_unit": 2.0, "magnetisation_T": 0.054, "site_moments_μB": {"N": 0.04, "Ni": 1.67}, "list_of_orders": [{"order": "spins opposed in all of the Ni–Ni pairs at 6.23 Å, all at 6.77 Å and all at 11.78 Å", "energy_meV_per_magnetic_atom": -0.3}, {"order": "spins opposed in all of the Ni–Ni pairs at 6.23 Å, all at 6.77 Å and none at 11.78 Å", "energy_meV_per_magnetic_atom": -0.3}, {"order": "spins opposed in all of the Ni–Ni pairs at 6.23 Å, none at 6.77 Å and all at 11.78 Å", "energy_meV_per_magnetic_atom": -0.2}, {"order": "spins opposed in all of the Ni–Ni pairs at 6.23 Å, none at 6.77 Å and none at 11.78 Å", "energy_meV_per_magnetic_atom": -0.2}, {"order": "parallel spins", "energy_meV_per_magnetic_atom": 0}]}, "ground_state": {"method": "r²SCAN+rVV10", "program": "dft", "energy_above_hull_meV_per_atom": 162}, "notes_on_the_results": {"notes": ["By their coarse meshes of k-points, the list's energies can be several meV off.", "The lowest orders that were compared lie within 1 meV per magnetic atom of each other, so in this method the crystal would order only below about 10 K, if at all, unless other pairs of spins couple more strongly.", "Its volume ends 6% smaller than in the measured structure from which it began. The calculation leaves out thermal and zero-point expansion.", "The magnetic order is undecided, since the lowest states are too close to rank with confidence. One of them has opposed spins and no net moment, and the values are for another.", "No state is clearly lower than this one, of those found from nine collinear starts. The list's distances and energies, per Ni, are from rougher runs with fewer k-points, on the structure relaxed from parallel spins. With the full k-points, and relaxed only where that promised a gain, the best other state lies 0.3 meV per Ni lower. That is so slight that parallel spins are shown by convention. The gap depends on the order: in r²SCAN+rVV10 and on the same k-points, another state, with opposed spins and no net moment, has a gap that is 0.06 eV wider. The list leaves out further states, from 0.0 up.", "Removing the spin costs 1.9 eV with no atom moved, so that wasn't relaxed."]}}